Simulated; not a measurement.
{"material": "A stack of MoSe₂, MoSe₂ and WSe₂, from the bottom, stacked as AbA BcB CaC", "series": ["A stack of MoSe₂, MoSe₂ and WSe₂, from the bottom: the stacking changes"], "method": "Plane-wave PAW DFT in VASP, with static nuclei and a dipole correction, for a free-standing stack. It's relaxed in r²SCAN+rVV10 at 380 eV and 12×12 k-points, and again in each of rev-vdW-DF2, optB86b-vdW and LDA, on that method's own lattice. The layers are strained to one lattice, at which their tensions cancel, so there is no moiré. HSE06-D3(BJ) gives single points on the r²SCAN+rVV10 structures, at 350 eV and 9×9 k-points. Levels are generalised Kohn–Sham ones, on the mesh and the lines of symmetry, or for HSE06 on its mesh and at the main method's edges and valleys. Spin–orbit coupling is left out unless it's named, and starts with spin were tried in r²SCAN+rVV10. Each layer's type of structure is assumed, and it may never have been made in that form. The stacking is chosen, and keeps its threefold symmetry. It needn't be the lowest. The FFT grids are set by hand, so that compared runs share them, and VASP warns wherever one is under its accurate size.", "definitions": "A stacking's letters are its planes' sites from the bottom, with capitals for the anions and a space between layers. Two layers are parallel if the sites run the same way from the first plane of each to its second. The binding energy is against the layers alone on the same lattice, per area of one interface, and a spacing is between the facing planes of atoms. The potential's step is the electrostatic potential in the vacuum above less that below, and so is positive where the dipole points up. An electron's vacuum level is that much higher below than above. The polarisation is the dipole per area, which is ε₀ times the step. The moved electrons are those that cross the middle of a gap as the layers are put together.", "known_errors": ["Against measurements, r²SCAN+rVV10's mean absolute error, as a share of their mean, is 16% for the steps of BN's and four dichalcogenides' parallel stacks of 2 to 6 layers (chiefly Wang et al., arXiv:2108.07659, and Cao et al., arXiv:2407.20303; 14 values, mostly too low; 18% in changes between like cases, with 13 of 16 the right way; mark met); 0.3% for hexagonal layers' lattice constants, against their bulk crystals' (11 values, mostly too high; 2.2% in changes between like cases, with 53 of 53 the right way; mark met); 1.6% for the distances between layers' middles, against their bulk crystals' (13 values, mostly too high; 3.4% in changes between like cases, with 67 of 67 the right way; mark met). The marks are our own, and were set beforehand.", "r²SCAN+rVV10's steps are 10% off measured ones in bilayers and 20% in thicker stacks, for BN and dichalcogenides. It puts MoS₂'s above those of WS₂, MoSe₂ and WSe₂, where the one study of all four puts it lowest.", "The LDA has no long-range dispersion. Its binding energies in an early sample of bilayers differ from r²SCAN+rVV10's by 34% (144 cases, mostly below, and 50% at worst).", "Band edges and gaps weren't checked against measurements. These methods' gaps, HSE06's included, are usually under a free layer's quasiparticle gap."], "layers": [{"layer": "MoSe₂", "structure": "trigonal prismatic (H)", "r²SCAN+rVV10": {"own_lattice_constant_A": 3.302, "strain_percent": 0.01, "size_of_its_own_step_V": 0.0}}, {"layer": "WSe₂", "structure": "trigonal prismatic (H)", "r²SCAN+rVV10": {"own_lattice_constant_A": 3.303, "strain_percent": -0.02, "size_of_its_own_step_V": 0.0}}], "each_layer_against_the_one_below": ["parallel", "parallel"], "lattice_constant_A": {"r²SCAN+rVV10": 3.303, "rev-vdW-DF2": 3.296, "optB86b-vdW": 3.293, "LDA": 3.247}, "binding_energy_meV_per_A2": {"r²SCAN+rVV10": 21.57, "LDA": 12.84}, "spacings_from_the_bottom_A": {"r²SCAN+rVV10": [3.248, 3.264], "rev-vdW-DF2": [3.155, 3.173], "optB86b-vdW": [3.167, 3.186], "LDA": [3.039, 3.066]}, "potential's_step_mV": {"r²SCAN+rVV10": -62.0, "rev-vdW-DF2": -67.8, "optB86b-vdW": -63.7, "LDA": -92.0, "HSE06-D3(BJ)": -65.5}, "methods_agree_on_its_sign": "yes", "polarisation_pC_per_m": {"r²SCAN+rVV10": -0.549, "rev-vdW-DF2": -0.6, "optB86b-vdW": -0.564, "LDA": -0.815, "HSE06-D3(BJ)": -0.58}, "electrons_moved_up_across_each_gap_1e12_per_cm2": {"r²SCAN+rVV10": [1.42, 0.46]}, "gap_eV": {"r²SCAN+rVV10": 1.187, "rev-vdW-DF2": 1.011, "rev-vdW-DF2 with spin–orbit coupling": 0.832, "optB86b-vdW": 1.036, "LDA": 0.941, "HSE06": 1.572}, "valence_and_conduction_edges_against_the_vacuum_above_eV": {"r²SCAN+rVV10": [-5.249, -4.062], "rev-vdW-DF2": [-5.25, -4.24], "rev-vdW-DF2 with spin–orbit coupling": [-5.083, -4.251], "optB86b-vdW": [-5.214, -4.178], "LDA": [-5.224, -4.283], "HSE06": [-5.443, -3.871]}, "their_places": {"r²SCAN+rVV10": ["Γ, with 9%, 50% and 40% on the layers from the bottom", "K, with 100%, 0% and 0% on the layers from the bottom"], "rev-vdW-DF2 with spin–orbit coupling": ["K, with 0%, 1% and 99% on the layers from the bottom", "0.56 of the way from Γ to K, with 46%, 46% and 9% on the layers from the bottom"], "HSE06": ["Γ, with 9%, 49% and 42% on the layers from the bottom", "K, with 100%, 0% and 0% on the layers from the bottom"]}, "r²SCAN+rVV10_structure": {"cell_A": [[2.8601, -1.6513, 0.0], [2.8601, 1.6513, 0.0], [0.0, 0.0, 31.0]], "fractional_positions": {"Se": "0.0000 0.0000 0.2341; 0.0000 0.0000 0.3413; 0.3333 0.3333 0.4460; 0.3333 0.3333 0.5532; 0.6667 0.6667 0.6585; 0.6667 0.6667 0.7661", "Mo": "0.3333 0.3333 0.2877; 0.6667 0.6667 0.4996", "W": "0.0000 0.0000 0.7123"}}, "run_times": ["r²SCAN+rVV10 relaxation in VASP, 8 runs (3 atoms): 31 to 112 s each on 8 vCPUs (AMD EPYC).", "r²SCAN+rVV10 relaxation in VASP, 5 runs (3 to 9 atoms): 89 to 347 s each on 16 vCPUs (AMD EPYC, Intel Xeon).", "r²SCAN+rVV10 single point and bands in VASP (9 atoms): 325 s on 16 vCPUs (AMD EPYC).", "rev-vdW-DF2 relaxation in VASP, 11 runs (3 to 9 atoms): 29 to 370 s each on 8 vCPUs (AMD EPYC).", "rev-vdW-DF2 single point and bands in VASP (9 atoms): 196 s on 16 vCPUs (AMD EPYC).", "rev-vdW-DF2 single point and bands with spin–orbit coupling in VASP (9 atoms): 908 s on 32 vCPUs (Intel Xeon).", "optB86b-vdW relaxation in VASP, 11 runs (3 to 9 atoms): 61 to 383 s each on 8 vCPUs (AMD EPYC, Intel Xeon).", "optB86b-vdW single point and bands in VASP (9 atoms): 166 s on 16 vCPUs (AMD EPYC).", "LDA relaxation in VASP, 11 runs (3 to 9 atoms): 29 to 310 s each on 8 vCPUs (AMD EPYC).", "LDA single point and bands in VASP (9 atoms): 154 s on 16 vCPUs (AMD EPYC).", "r²SCAN+rVV10 single points with spin in VASP (9 atoms): 592 s on 16 vCPUs (AMD EPYC).", "r²SCAN+rVV10 single points of the layers, together and alone, in VASP (9 atoms): 240 s on 16 vCPUs (AMD EPYC).", "HSE06-D3(BJ) single point in VASP (9 atoms): 3,915 s on 32 vCPUs (AMD EPYC)."]}